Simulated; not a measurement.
{"formula": "ScTaNb2C4", "space_group": "P2/m", "property": "relaxed structure and formation energy", "method": {"name": "r²SCAN", "program": "dft", "known_error": "On alloys and other crystals with few anions or none in our tests, it missed measured formation enthalpies by 0.05 eV per atom and volumes by 1.5% on average. Its competing phases and elements may have used any of our builds. Put on one zero, their energies agreed within 0.13 meV per atom in nine of ten, but about one magnetic run in fifty ended in another state."}, "notes": ["A learned potential took the relaxation's first steps, and DFT finished it. No distortion of lower symmetry was looked for, except any that an order of spins or orbitals brings, so the crystal may be unstable against one.", "The values with spin–orbit coupling rest on a further run, with no atom moved. All the others leave it out.", "The hull is built from a list of measured and predicted phases of these elements, in the same method. Most of those were relaxed by a learned potential and then loosely by DFT, which in a few left the potential's cell as it was.", "In our tests the cohesive energies of 22 transition metals missed by 0.4 eV per atom on average, and a compound carries its elements' errors in proportion.", "The states at the Fermi level are averaged over about 0.1 eV.", "A label such as Nb1 counts that element's sites, in the structure's order.", "Our list of phases has no other structure of this formula, so none was compared."], "structure": {"cell": {"a": 5.512, "b": 3.179, "c": 5.512, "beta": 109.26}, "sites": [["Sc", "1a", 0, 0, 0], ["Ta", "1e", 0.5, 0.5, 0], ["Nb", "1f", 0, 0.5, 0.5], ["Nb", "1g", 0.5, 0, 0.5], ["C", "2m", 0.2549, 0, 0.7498], ["C", "2n", 0.2586, 0.5, 0.2562]], "relaxed_in": "r²SCAN", "before_relaxation": {"source": "a calculated one from the Alexandria database", "space_group": "P2/m", "cell": {"a": 5.536, "b": 3.185, "c": 5.54, "beta": 109.18}, "sites": [["Sc", "1a", 0, 0, 0], ["Ta", "1e", 0.5, 0.5, 0], ["Nb", "1f", 0, 0.5, 0.5], ["Nb", "1g", 0.5, 0, 0.5], ["C", "2m", 0.255, 0, 0.7514], ["C", "2n", 0.2579, 0.5, 0.2549]]}}, "values": {"formation_energy_eV_per_atom": -0.756, "energy_above_hull_meV_per_atom": 5, "cohesive_energy_eV_per_atom": 7.67, "band_gap_eV": 0.0, "states_at_fermi_level_per_eV_per_atom": 0.29, "unenhanced_sommerfeld_coefficient_mJ_per_K2_per_mol_of_atoms": 0.67, "density_g_per_cm3": 8.37, "volume_Å3_per_atom": 11.39, "magnetic_order": "none", "formation_energy_with_spin_orbit_eV_per_atom": -0.754, "band_gap_with_spin_orbit_eV": 0.0, "states_at_fermi_level_with_spin_orbit_per_eV_per_atom": 0.29, "dimensions_of_bonding": 3, "is_polar": false, "nearest_neighbours_Å": {"Nb–C": 2.22, "Ta–C": 2.24, "Sc–C": 2.27}, "neighbours": {"Sc": "6 C (2 at 2.27 and 4 at 2.29 Å), 2 Sc at 3.18 Å, 6 Nb (4 at 3.18 and 2 at 3.19 Å) and 4 Ta at 3.18 Å [ScC₆ octahedron]", "Ta": "6 C at 2.24 Å, 2 Ta at 3.18 Å, 6 Nb (4 at 3.18 and 2 at 3.19 Å) and 4 Sc at 3.18 Å [TaC₆ octahedron]", "Nb1": "6 C at 2.26 Å, 6 Nb at 3.18 Å, 4 Sc at 3.18 Å and 2 Ta at 3.19 Å [NbC₆ octahedron]", "Nb2": "6 C at 2.22 Å, 6 Nb at 3.18 Å, 4 Ta at 3.18 Å and 2 Sc at 3.19 Å [NbC₆ octahedron]", "C1": "3 Nb (1 at 2.22 and 2 at 2.26 Å), 2 Ta at 2.24 Å and 1 Sc at 2.27 Å", "C2": "3 Nb (2 at 2.22 and 1 at 2.26 Å), 1 Ta at 2.24 Å and 2 Sc at 2.29 Å"}, "lowest_mixture_of_other_formulas": [{"formula": "ScNb5C6", "space_group": "C2/m", "share_of_atoms": 0.375, "formation_energy_eV_per_atom": -0.712, "structure_is_from": "Alexandria"}, {"formula": "ScTa2C3", "space_group": "Immm", "share_of_atoms": 0.375, "formation_energy_eV_per_atom": -0.83, "structure_is_from": "Alexandria"}, {"formula": "ScNb3C4", "space_group": "Cmmm", "share_of_atoms": 0.25, "formation_energy_eV_per_atom": -0.731, "structure_is_from": "Alexandria"}], "energy_above_that_mixture_meV_per_atom": 5}, "notes_on_the_results": {"notes": ["Through its 6 C, Sc shares edges with 2 Sc, 4 Ta and 6 Nb, and corners with 6 Nb. Through its 6 C, Ta shares edges with 4 Sc, 2 Ta and 6 Nb, and corners with 6 Nb. Through its 6 C, Nb1 shares edges with 4 Sc, 2 Ta and 6 Nb, and corners with 6 Ta. Through its 6 C, Nb2 shares edges with 2 Sc, 4 Ta and 6 Nb, and corners with 6 Sc.", "The formation energy is relative to hcp Sc (ferromagnetic in r²SCAN, unlike the real metal; the moments lower that metal by about 40 meV per Sc atom), bcc Ta, bcc Nb and graphite.", "No lower state came from starting with parallel spins."]}, "run_times": {"relaxation_and_ground_state": ["The learned potential PET-MAD, first guess at the structure, which DFT may not use (8 atoms): 11 s on 4 vCPUs (AMD EPYC).", "r²SCAN single point, 4 runs (8 atoms): from 8 s (96 k-points, spin-polarised) to 17 s (336 k-points, spin-polarised, light settings) on 4 vCPUs (AMD EPYC), summing to 50 s.", "r²SCAN single point (8 atoms, 1,008 k-points): 8 s on 16 vCPUs (AMD EPYC).", "r²SCAN relaxation, 2 runs (8 atoms): 8 s (384 k-points, 4 steps) and 17 s (1,008 k-points, 5 steps) on 16 vCPUs (AMD EPYC).", "r²SCAN single point with band energies (8 atoms, 432 k-points, bands at 690 k-points): 8 s on 16 vCPUs (AMD EPYC).", "r²SCAN single point with density of states (8 atoms, 250 k-points, 2,000-point k-mesh for the density of states): 7 s on 16 vCPUs (AMD EPYC).", "r²SCAN+SOC single point with density of states (8 atoms, 250 k-points, 2,000-point k-mesh for the density of states): 27 s on 16 vCPUs (AMD EPYC).", "Together these used 24 vCPU-minutes."]}}